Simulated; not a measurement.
{"formula": "GdSbAt6", "space_group": "C2", "property": "electric field gradients and quadrupole couplings", "method": {"name": "r²SCAN+rVV10", "program": "dft", "known_error": "In our tests on 74 crystals, none a known magnet or with a U, 83 quadrupole couplings lay typically 10% from the measured ones, but small ones can be far off, and in four salts with nearly degenerate d orbitals Fe's Mössbauer splittings were mostly 1.6 to 3 times too large."}, "notes": ["The gradients are for atoms at rest. Vzz is the tensor's principal value of largest size. A coupling is the size of eQVzz/h, for the isotope's tabulated quadrupole moment Q (Stone, IAEA, INDC(NDS)-0833, 2021). A site's number counts its element's sites in the structure's order.", "Spin–orbit coupling is left out, which can move the gradients at and beside Gd, Sb and At. In our tests it moved some heavy elements' by next to nothing, and Bi's in Bi₂Se₃ by over half.", "The gradient at Gd is less sure than the known error says: in our tests on three metals, Gd's was 0.4 to 1.6 times the measured one.", "We haven't compared a gradient at At1, At2 and At3 with measurement, so the known error doesn't cover it.", "The gradients are those of the magnetic state, whose order, uneven filling of the orbitals or slight distortion can give a site a gradient or an asymmetry that the structure's symmetry forbids. Where it makes a site's atoms differ, the largest is given. An NQR line leaves out the hyperfine field of that order, which would split it.", "The remaining notes are on the crystal's structure and ground state.", "Nearly all the compounds of At from which the hull is built are copies of like elements' compounds, so a missing competing phase is likelier than usual.", "Spin–orbit coupling, left out unless a result names it, is strong in At. In our r²SCAN tests it raised four astatides' formation energies by 0.2 eV per At atom, lowered KAtF₄'s by as much, and narrowed the astatides' gaps by up to 0.9 eV.", "The gap in r²SCAN+rVV10 is typically 20 to 30% too narrow, by our tests.", "With spin–orbit coupling a gap in r²SCAN+rVV10 is usually too narrow, so it needn't be nearer the real one than the gap without.", "r²SCAN+rVV10 can choose the wrong magnetic order, or give one to a crystal that really has none."], "caution": "The crystal's structure or ground state is in some doubt; see the notes after the results.", "values": {"sites": {"Gd": {"Vzz_1e21_V_per_m2": 0.52, "asymmetry": 0.37, "isotope": "155Gd", "quadrupole_coupling_size_MHz": 16.1, "highest_NQR_line_MHz": 8.22}, "Sb": {"Vzz_1e21_V_per_m2": -1.54, "asymmetry": 0.37, "Vzz_axis": "at 62° to its shortest bond (to At)", "isotope": "121Sb", "quadrupole_coupling_size_MHz": 20.3, "highest_NQR_line_MHz": 5.93}, "At1": {"Vzz_1e21_V_per_m2": 75.5, "asymmetry": 0.7}, "At2": {"Vzz_1e21_V_per_m2": 79.6, "asymmetry": 0.67}, "At3": {"Vzz_1e21_V_per_m2": 81.1, "asymmetry": 0.65}}}, "structure": {"cell": {"a": 7.66, "b": 13.257, "c": 7.553, "beta": 109.57}, "sites": [["Gd", "2a", 0, 0, 0], ["Sb", "2a", 0, 0.666, 0], ["At", "4c", 0.2482, 0.8325, 0.26], ["At", "4c", 0.2469, 0.6667, 0.7454], ["At", "4c", 0.2507, 0.0014, 0.7442]], "relaxed_in": "r²SCAN+rVV10", "starting_structure": "a guess, made by putting other elements into another crystal's structure, with its cell estimated from like compounds, by learned potentials and a fit to DFT's volumes"}, "ground_state": {"method": "r²SCAN+rVV10", "program": "dft", "energy_above_hull_meV_per_atom": 7, "magnetic_order": "ferromagnetic", "kind_of_order_is_decided_in_this_method": false}, "notes_on_the_results": {"notes": ["By Löwdin's projections, Sb's p orbital along the axis of Vzz holds 0.85 electrons, and the two across it 0.85 each on average. These counts move charge from anions to cations, so they compare only between sites with like neighbours, and to about 0.03 electron. In our tests an imbalance of under 0.2 electron followed the gradient poorly.", "The remaining notes are on the crystal's structure and ground state.", "The magnetic order is undecided, since the lowest states are too close to rank with confidence. The spins lie 7.6 Å or more apart and hardly couple, so they would be paramagnetic at all but the lowest temperatures."]}, "run_times": {"this_property": ["r²SCAN+rVV10 single point with electric field gradients (8 atoms, 150 k-points, spin-polarised): 97 s on 16 vCPUs (Intel Xeon).", "r²SCAN+rVV10 single point (8 atoms, 150 k-points, spin-polarised): 2.9 min on 16 vCPUs (Intel Xeon).", "Together these used 72 vCPU-minutes."]}}